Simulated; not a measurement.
{"formula": "HfFe6Ge6", "space_group": "P6/mmm", "property": "electric field gradients and quadrupole couplings", "method": {"name": "r²SCAN", "program": "dft", "known_error": "In our tests on 74 crystals, none a known magnet or with a U, 83 quadrupole couplings lay typically 10% from the measured ones, but small ones can be far off, and in four salts with nearly degenerate d orbitals Fe's Mössbauer splittings were mostly 1.6 to 3 times too large."}, "notes": ["The gradients are for atoms at rest. Vzz is the tensor's principal value of largest size. A coupling is the size of eQVzz/h, for the isotope's tabulated quadrupole moment Q (Stone, IAEA, INDC(NDS)-0833, 2021). A site's number counts its element's sites in the structure's order.", "Spin–orbit coupling is left out, which can move the gradients at and beside Hf. In our tests it moved some heavy elements' by next to nothing, and Bi's in Bi₂Se₃ by over half.", "The gradients are those of the magnetic state, whose order, uneven filling of the orbitals or slight distortion can give a site a gradient or an asymmetry that the structure's symmetry forbids. Where it makes a site's atoms differ, the largest is given. An NQR line leaves out the hyperfine field of that order, which would split it.", "The remaining notes are on the crystal's structure and ground state.", "r²SCAN can give a metal moments that are too large, or that the real one lacks, and can choose the wrong order."], "caution": "Some of these results are doubtful; see the notes after them.", "structure": {"cell": {"a": 5.058, "c": 8.106}, "sites": [["Hf", "1a", 0, 0, 0], ["Fe", "6i", 0.5, 0, 0.2499], ["Ge", "2c", "1/3", "2/3", 0], ["Ge", "2d", "1/3", "2/3", 0.5], ["Ge", "2e", 0, 0, 0.3379]], "relaxed_in": "r²SCAN", "starting_structure": "a measured one from the Crystallography Open Database"}, "values": {"sites": {"Hf": {"Vzz_1e21_V_per_m2": -7.76, "asymmetry": 0.0, "isotope": "177Hf", "quadrupole_coupling_size_MHz": 632, "highest_NQR_line_MHz": 135}, "Fe": {"Vzz_1e21_V_per_m2": -3.18, "asymmetry": 0.81}, "Ge1": {"Vzz_1e21_V_per_m2": -9.08, "asymmetry": 0.0, "Vzz_axis": "along c", "isotope": "73Ge", "quadrupole_coupling_size_MHz": 43.1, "highest_NQR_line_MHz": 7.18}, "Ge2": {"Vzz_1e21_V_per_m2": -16.0, "asymmetry": 0.0, "Vzz_axis": "along c", "isotope": "73Ge", "quadrupole_coupling_size_MHz": 75.9, "highest_NQR_line_MHz": 12.7}, "Ge3": {"Vzz_1e21_V_per_m2": -6.25, "asymmetry": 0.0, "Vzz_axis": "along c (along its bonds to Ge and Hf)", "isotope": "73Ge", "quadrupole_coupling_size_MHz": 29.6, "highest_NQR_line_MHz": 4.93}}}, "ground_state": {"method": "r²SCAN", "program": "dft", "energy_above_hull_meV_per_atom": 0, "magnetic_order": "antiferromagnetic"}, "notes_on_the_results": {"notes": ["By Löwdin's projections, Ge1's p orbital along the axis of Vzz holds 1.18 electrons, and the two across it 1.01 each on average; Ge2's p orbital along the axis of Vzz holds 1.19 electrons, and the two across it 0.87 each on average; Ge3's p orbital along the axis of Vzz holds 1.02 electrons, and the two across it 1.00 each on average. These counts move charge from anions to cations, so they compare only between sites with like neighbours, and to about 0.03 electron. In our tests such counts followed large changes of a gradient, but not always those of about 10%.", "At Hf and Fe, a coarser mesh of k-points may change the gradient by up to a quarter, or by 0.04 × 10²¹ V/m² where it is small.", "Where the asymmetry is near 1, Vzz's sign and axis say little."]}, "run_times": {"this_property": ["r²SCAN single point with electric field gradients, 2 runs (13 atoms, spin-polarised): 32 s (600 k-points) and 68 s (1,352 k-points) on 16 vCPUs (AMD EPYC).", "r²SCAN single point (13 atoms, 600 k-points, spin-polarised): 37 s on 16 vCPUs (AMD EPYC).", "Together these used 37 vCPU-minutes."]}}